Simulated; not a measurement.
{"formula": "VPd12Bi3", "space_group": "P4/mmm", "property": "Bader charges", "method": {"name": "r²SCAN, with Bader's analysis of the density", "program": "our DFT code", "known_error": "In our tests on over 100 crystals, our DFT code's and VASP's mean charges of an element differed by 0.01 e in the median, and by about 0.3 e at most, in perchlorates, where our DFT code's match a calculation with all the electrons."}, "notes": ["Sites are numbered by element in the order of the structure's list, and are given only where an element's atoms differ by 0.05 e or more.", "A Bader charge is not an oxidation state: in a salt it's usually smaller, and in an alloy it also counts how the atoms share the space.", "Our own script averages the atoms' charges, and gives any maximum of the density on a bond between two like atoms of a non-metal or metalloid to those atoms.", "Electrons between the atoms, as in an electride, count as an atom's unless the density has a maximum there.", "The values leave out spin–orbit coupling.", "The remaining notes are on the crystal's structure and ground state.", "r²SCAN can give a metal moments that are too large, or that the real one lacks, and can choose the wrong order."], "caution": "The crystal's structure or ground state is in some doubt; see the notes after the results.", "structure": {"cell": {"a": 4.05, "c": 16.193}, "sites": [["V", "1a", 0, 0, 0], ["Pd", "1c", 0.5, 0.5, 0], ["Pd", "1d", 0.5, 0.5, 0.5], ["Pd", "2h", 0.5, 0.5, 0.2461], ["Pd", "4i", 0, 0.5, 0.1139], ["Pd", "4i", 0, 0.5, 0.372], ["Bi", "1b", 0, 0, 0.5], ["Bi", "2g", 0, 0, 0.2403]], "relaxed_in": "r²SCAN", "starting_structure": "a calculated one from the Alexandria database"}, "values": {"mean_charges_e": {"V": 1.26, "Pd": -0.27, "Bi": 0.66}, "charges_of_unlike_sites_e": {"Pd1": -0.35, "Pd2": -0.23, "Pd3": -0.24, "Pd4": -0.34, "Pd5": -0.21}, "mean_basin_volumes_Å3": {"V": 10.6, "Pd": 16.6, "Bi": 18.7}}, "ground_state": {"method": "r²SCAN", "program": "our DFT code", "energy_above_hull_meV_per_atom": 21, "magnetic_order": "ferromagnetic", "kind_of_order_is_decided_in_this_method": false}, "notes_on_the_results": {"notes": ["The remaining notes are on the crystal's structure and ground state.", "The magnetic order is undecided, since the lowest states are too close to rank with confidence.", "Spin–orbit coupling takes the ground state's density of states at the Fermi level from 0.52 to 0.65 per eV per atom."]}, "run_times": {"this_property": ["Our DFT code, r²SCAN single point with Bader charges (16 atoms, 1,024 k-points, spin-polarised): 3.6 min on 16 vCPUs (Intel Xeon)."]}}